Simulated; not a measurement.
{"formula": "Sb2F13", "space_group": "P-1", "property": "Bader charges", "method": {"name": "r²SCAN+rVV10, with Bader's analysis of the density", "program": "our DFT code", "known_error": "In our tests on over 100 crystals, our DFT code's and VASP's mean charges of an element differed by 0.01 e in the median, and by about 0.3 e at most, in perchlorates, where our DFT code's match a calculation with all the electrons."}, "notes": ["Sites are numbered by element in the order of the structure's list, and are given only where an element's atoms differ by 0.05 e or more.", "A Bader charge is not an oxidation state: in a salt it's usually smaller, and in an alloy it also counts how the atoms share the space.", "Our own script averages the atoms' charges, and gives any maximum of the density on a bond between two like atoms of a non-metal or metalloid to those atoms.", "Electrons between the atoms, as in an electride, count as an atom's unless the density has a maximum there.", "The values leave out spin–orbit coupling.", "The remaining notes are on the crystal's structure and ground state.", "r²SCAN+rVV10 can give a metal moments that are too large, or that the real one lacks, and can choose the wrong order."], "caution": "The crystal's structure or ground state is in some doubt; see the notes after the results.", "structure": {"cell": {"a": 4.911, "b": 6.611, "c": 7.252, "alpha": 69.33, "beta": 83.13, "gamma": 69.59}, "sites": [["Sb", "2i", 0.1522, 0.1239, 0.7236], ["F", "1a", 0, 0, 0], ["F", "2i", 0.1179, 0.8658, 0.6897], ["F", "2i", 0.2403, 0.7107, 0.3467], ["F", "2i", 0.1547, 0.3645, 0.8044], ["F", "2i", 0.2965, 0.2368, 0.473], ["F", "2i", 0.4165, 0.5194, 0.0793], ["F", "2i", 0.5196, 0.9441, 0.8398]], "relaxed_in": "r²SCAN+rVV10", "starting_structure": "a calculated one from the Materials Project"}, "values": {"mean_charges_e": {"Sb": 3.39, "F": -0.52}, "charges_of_unlike_sites_e": {"F1": -0.75, "F2": -0.63, "F3": -0.61, "F4": -0.6, "F5": -0.66, "F6": 0.09, "F7": -0.61}, "mean_basin_volumes_Å3": {"Sb": 8.3, "F": 14.4}}, "ground_state": {"method": "r²SCAN+rVV10", "program": "our DFT code", "energy_above_hull_meV_per_atom": 50, "magnetic_order": "ferromagnetic"}, "notes_on_the_results": {"notes": ["The remaining notes are on the crystal's structure and ground state.", "The crystal's relaxation moved far from the starting structure.", "The crystal's carriers and moments are those of holes in its anions' p bands. A functional without exact exchange spreads such holes too far, and so can a hybrid on the same symmetric structure. A real crystal would probably trap them, on single anions or in bonds between two, and not be a magnetic metal. The crystal's molecules are separate and have unpaired electrons, so the run could miss a gap that needs those to stay on their own molecules, or the molecules to distort or pair up."]}, "run_times": {"this_property": ["Our DFT code, r²SCAN+rVV10 single point with Bader charges (15 atoms, 462 k-points, spin-polarised): 76 s on 16 vCPUs (AMD EPYC)."]}}